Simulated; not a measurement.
{"formula": "Zr2CoPt3Si4", "space_group": "P-4m2", "property": "relaxed structure and formation energy", "method": {"name": "r²SCAN", "program": "dft", "known_error": "On magnetic metals in our tests, it missed measured formation enthalpies by 0.08 eV per atom and volumes by 2% on average. Its competing phases and elements may have used any of our builds. Put on one zero, their energies agreed within 0.13 meV per atom in nine of ten, but about one magnetic run in fifty ended in another state."}, "notes": ["A learned potential took the relaxation's first steps, and DFT finished it. No distortion of lower symmetry was looked for, except any that an order of spins or orbitals brings, so the crystal may be unstable against one.", "The values with spin–orbit coupling rest on a further run, with no atom moved and the spins started along c. All the others leave it out.", "The hull is built from a list of measured and predicted phases of these elements, in the same method. Most of those were relaxed by a learned potential and then loosely by DFT, which in a few left the potential's cell as it was.", "In our tests the cohesive energies of 22 transition metals missed by 0.4 eV per atom on average, and a compound carries its elements' errors in proportion.", "The states at the Fermi level are averaged over about 0.1 eV.", "A label such as Pt1 counts that element's sites, in the structure's order.", "Our list of phases has no other structure of this formula, so none was compared.", "r²SCAN puts the magnetic metals Cr, Fe and Co too low in energy beside many of their compounds, so one that has been made can seem unstable, most of all where that element is among its competing phases. In our tests, the formation energies of CoSb, Co₂P, Zr₂Co, HfCo₂, FeGe, FeSi and Cr₃Si lay about 0.1 to 0.2 eV per atom above measured ones, but those of Pt's alloys with Cr or Fe (CrPt₃, FePt, FePt₃ and Fe₃Pt) lay about as far below.", "r²SCAN can give a metal moments that are too large, or that the real one lacks, and can choose the wrong order."], "structure": {"cell": {"a": 3.821, "c": 10.63}, "sites": [["Zr", "2g", 0, 0.5, 0.2184], ["Co", "1a", 0, 0, 0], ["Pt", "1b", 0.5, 0.5, 0], ["Pt", "2g", 0, 0.5, 0.6412], ["Si", "1c", 0.5, 0.5, 0.5], ["Si", "1d", 0, 0, 0.5], ["Si", "2g", 0, 0.5, 0.8644]], "relaxed_in": "r²SCAN", "before_relaxation": {"source": "a calculated one from the Alexandria database", "space_group": "P-4m2", "cell": {"a": 3.835, "c": 10.7}, "sites": [["Zr", "2g", 0, 0.5, 0.2192], ["Co", "1a", 0, 0, 0], ["Pt", "1b", 0.5, 0.5, 0], ["Pt", "2g", 0, 0.5, 0.642], ["Si", "1c", 0.5, 0.5, 0.5], ["Si", "1d", 0, 0, 0.5], ["Si", "2g", 0, 0.5, 0.8647]]}}, "values": {"formation_energy_eV_per_atom": -0.949, "energy_above_hull_meV_per_atom": 26, "cohesive_energy_eV_per_atom": 6.13, "band_gap_eV": 0.0, "states_at_fermi_level_per_eV_per_atom": 0.15, "unenhanced_sommerfeld_coefficient_mJ_per_K2_per_mol_of_atoms": 0.35, "density_g_per_cm3": 10.05, "volume_Å3_per_atom": 15.52, "magnetic_order": "antiferromagnetic", "kind_of_order_is_decided_in_this_method": true, "net_moment_μB_per_formula_unit": 0.0, "formation_energy_with_spin_orbit_eV_per_atom": -0.946, "band_gap_with_spin_orbit_eV": 0.0, "states_at_fermi_level_with_spin_orbit_per_eV_per_atom": 0.17, "dimensions_of_bonding": 3, "is_polar": false, "nearest_neighbours_Å": {"Pt–Si": 2.37, "Co–Si": 2.39, "Zr–Si": 2.84}, "neighbours": {"Zr": "4 Si at 2.84 Å, 2 Co at 3.01 Å and 6 Pt (2 at 3.01 and 4 at 3.09 Å)", "Co": "4 Si at 2.39 Å, 4 Pt at 2.70 Å and 4 Zr at 3.01 Å [cuboctahedron]", "Pt1": "4 Si at 2.39 Å, 4 Co at 2.70 Å and 4 Zr at 3.01 Å [distorted cuboctahedron]", "Pt2": "5 Si (1 at 2.37 and 4 at 2.43 Å) and 4 Zr at 3.09 Å", "Si1 and Si2": "4 Pt at 2.43 Å and 4 Si at 2.70 Å", "Si3": "3 Pt (1 at 2.37 and 2 at 2.39 Å), 2 Co at 2.39 Å and 4 Zr at 2.84 Å"}, "shortest_distances_of_other_pairs_Å": {"Zr–Zr": 3.82, "Co–Co": 3.82, "Pt–Pt": 3.82}, "lowest_mixture_of_other_formulas": [{"formula": "ZrPtSi", "space_group": "Pnma", "share_of_atoms": 0.6, "formation_energy_eV_per_atom": -1.236, "structure_is_from": "the Materials Project"}, {"formula": "CoSi", "space_group": "P2_13", "share_of_atoms": 0.2, "formation_energy_eV_per_atom": -0.479, "structure_is_from": "the Materials Project"}, {"formula": "PtSi", "space_group": "Pnma", "share_of_atoms": 0.2, "formation_energy_eV_per_atom": -0.69, "structure_is_from": "the Materials Project"}], "energy_above_that_mixture_meV_per_atom": 26}, "notes_on_the_results": {"notes": ["The formation energy is relative to ω-Zr (lower in r²SCAN than its usual form), ferromagnetic fcc Co (lower in r²SCAN than its usual form), fcc Pt and diamond Si.", "Its electrons could fill whole bands, but these overlap the next by at least 1.45 eV."]}, "run_times": {"relaxation_and_ground_state": ["The learned potential PET-OMat, first guess at the structure, which DFT may not use (10 atoms): 15 s on 4 vCPUs (AMD EPYC).", "r²SCAN single point, 4 runs (10 atoms): from 13 s (300 k-points, light settings) to 30 s (72 k-points, spin-polarised) on 4 vCPUs, summing to 87 s.", "r²SCAN single point, 10 runs (spin-polarised): from 9 s (20 atoms, 144 k-points, light settings) to 69 s (20 atoms, 400 k-points) on 16 vCPUs, summing to 4.3 min.", "r²SCAN relaxation, 3 runs (spin-polarised, 5 steps): from 17 s (10 atoms, 256 k-points) to 44 s (20 atoms, 120 k-points) on 16 vCPUs (AMD EPYC), summing to 1.7 min.", "r²SCAN single point with band energies (20 atoms, 400 k-points, bands at 162 k-points, spin-polarised): 1.9 min on 16 vCPUs (AMD EPYC).", "r²SCAN single point with density of states (20 atoms, 72 k-points, 576-point k-mesh for the density of states, spin-polarised): 45 s on 16 vCPUs (AMD EPYC).", "r²SCAN+SOC single point with density of states (20 atoms, 72 k-points, 576-point k-mesh for the density of states): 69 s on 16 vCPUs (AMD EPYC).", "Together these used 2.7 vCPU-hours."]}}